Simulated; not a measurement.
{"formula": "Sr4PdPt", "space_group": "I4_1/amd", "property": "Bader charges", "method": {"name": "r²SCAN, with Bader's analysis of the density", "program": "our DFT code", "known_error": "In our tests on over 100 crystals, our DFT code's and VASP's mean charges of an element differed by 0.01 e in the median, and by about 0.3 e at most, in perchlorates, where our DFT code's match a calculation with all the electrons."}, "notes": ["A Bader charge is not an oxidation state: in a salt it's usually smaller, and in an alloy it also counts how the atoms share the space.", "Our own script averages the atoms' charges, and gives any maximum of the density on a bond between two like atoms of a non-metal or metalloid to those atoms.", "Electrons between the atoms, as in an electride, count as an atom's unless the density has a maximum there.", "The values leave out spin–orbit coupling."], "values": {"mean_charges_e": {"Sr": 1.19, "Pd": -2.27, "Pt": -2.48}, "mean_basin_volumes_Å3": {"Sr": 24.3, "Pd": 52.1, "Pt": 53.6}}, "structure": {"origin_choice": 2, "cell": {"a": 7.407, "c": 14.789}, "sites": [["Sr", "16f", 0.2532, 0, 0], ["Pd", "4a", 0, 0.75, 0.125], ["Pt", "4b", 0, 0.25, 0.375]], "relaxed_in": "r²SCAN", "starting_structure": "a calculated one from the Alexandria database"}, "ground_state": {"method": "r²SCAN", "program": "our DFT code", "energy_above_hull_meV_per_atom": 28, "magnetic_order": "none"}, "notes_on_the_results": {"notes": ["The remaining notes are on the crystal's structure and ground state.", "Spin–orbit coupling takes the ground state's density of states at the Fermi level from 0.14 to 0.09 per eV per atom."]}, "run_times": {"this_property": ["Our DFT code, r²SCAN single point with Bader charges (12 atoms, 245 k-points): 52 s on 4 vCPUs (Intel Xeon)."]}}